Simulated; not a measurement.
{"material": "amorphous Si₆₈Ge₂₂Al₁₀ oxide", "family": "silicate glasses and oxynitrides", "design": {"base": "Si", "second": "Ge", "second_percent": 22, "third": "Al", "third_percent": 10, "fourth": null, "fourth_percent": 0, "nitrogen": 0}, "nominal_atomic_percent": {"Al": 3.39, "Ge": 7.46, "O": 66.1, "Si": 23.05}, "method": "One cell of this glass, which learned potentials quenched from the melt and DFT then relaxed. One cell's values scatter about the glass's. Springs kept the hot anions from pairing. So fast a quench leaves more disorder than a real glass has, and the composition may really crystallise or unmix. VASP then calculated the cells in r²SCAN+rVV10 at one k-point, without spin. A cell counts as relaxed if no force is over 0.15 eV/Å. A learned potential proposes how the ions follow a strain or a field, and directions in which it slides are pinned. That can leave one cell's modulus a fifth too high. The moduli are Voigt's averages, an upper bound. Neighbours are counted within 1.32 times the cation's usual distance to its three nearest anions, and their means are over the cations. The mean bond length averages each kind of bond's median. The formation energy is from the elements' crystals and molecules, whose runs had their own cutoff and k-meshes, with no correction. The electrons' responses are plain r²SCAN's. The spectrum is of independent electrons on a finer mesh, with the empty bands raised by HSE06's shift. Tauc's line is fitted where α is 30,000 to 200,000 per cm, and no gap is given where it ends well below the cells' lowest transitions. The index is at 633 nm, from ε∞ in a finite field, with that spectrum's dispersion.", "check_against_measurements": {"summary": "Against measurements on dense films and bulk glasses of oxides and oxynitrides, this method's mean error, and its root-mean-square error in a change, were: density 1% low and 5% (45 cases); Young's modulus 18% low and 21% (29 cases); index 1% high and 3% (34 cases); dielectric constant κ 3% low and 37% (76 cases); Tauc gap 13% low and 23% (31 cases, and 1 with no value). Over amorphous materials of all sorts, they were 1% high and 2% for 50 bond lengths, and 1% high and 13% for 53 coordination numbers. No formation energy or thermal conductivity was compared.", "properties": {"density": {"bar": "met", "least_change_taken_as_resolved": "12%"}, "Young's modulus": {"bar": "missed, with an error in a change of 21% (23% among films), against a bar of 11% and 64% for predicting no change", "least_change_taken_as_resolved": "26%"}, "refractive index": {"bar": "missed, with an error in a change of 4.1% among films, against a bar of 3.5% and 19% for predicting no change", "least_change_taken_as_resolved": "7%"}, "dielectric constant κ": {"bar": "missed, with an error in a change of 37% (45% among films), against a bar of 15% and 90% for predicting no change", "least_change_taken_as_resolved": "57%"}, "Tauc gap": {"bar": "missed, with an error in a change of 23%, against a bar of 9% and 39% for predicting no change", "least_change_taken_as_resolved": "26%"}, "mean bond length": {"bar": "missed, with an error in a change of 2.7% among films, against a bar of 2% and 22% for predicting no change", "least_change_taken_as_resolved": "4%"}, "mean coordination number": {"bar": "missed, with an error in a change of 13% (15% among films), against a bar of 10% and 69% for predicting no change", "least_change_taken_as_resolved": "17%"}}}, "atoms_in_the_cell": {"Al": 2, "Ge": 8, "O": 65, "Si": 23}, "density_g_per_cm3": 2.524, "youngs_modulus_gpa": 62.349, "mean_coordination": 3.97, "mean_bond_length_angstrom": 1.657, "formation_energy_ev_per_atom": -2.636, "static_dielectric_constant": 4.15, "refractive_index": 1.497, "tauc_gap_ev": 5.183, "bulk_modulus_gpa": 37.746, "shear_modulus_gpa": 25.455, "electronic_dielectric_constant": 2.212, "hse06_gap_between_levels_at_gamma_ev": 4.185, "failures": [], "structure_from_the_learned_potential": {"cubic_cell_side_angstrom": 11.513, "positions_angstrom": {"Al": [[1.171, 9.757, 6.42], [2.72, 6.099, 1.547]], "Ge": [[5.354, 1.929, 0.241], [9.192, 10.215, 7.929], [0.035, 5.191, 0.369], [0.727, 1.393, 6.362], [10.238, 7.726, 5.168], [5.261, 5.102, 2.852], [4.615, 9.989, 10.537], [7.392, 11.398, 10.148]], "O": [[6.896, 1.138, 11.396], [1.727, 5.338, 0.325], [11.304, 8.964, 5.681], [3.694, 6.494, 9.934], [6.499, 9.029, 3.398], [1.857, 10.485, 1.629], [11.069, 3.501, 0.282], [0.952, 9.89, 8.153], [1.596, 2.583, 10.361], [8.55, 0.555, 8.762], [4.13, 7.102, 7.429], [9.48, 7.022, 6.585], [3.957, 2.659, 9.026], [3.774, 1.303, 11.205], [0.445, 2.3, 4.887], [2.204, 4.218, 5.348], [5.177, 6.839, 2.994], [0.97, 10.401, 10.655], [5.253, 9.495, 7.346], [5.873, 6.242, 0.075], [8.753, 10.781, 11.068], [3.784, 4.776, 2.061], [1.33, 11.406, 5.861], [5.211, 4.975, 8.66], [6.759, 4.765, 1.975], [7.563, 9.742, 8.976], [8.962, 8.217, 4.075], [4.313, 3.297, 6.516], [9.075, 2.945, 7.794], [0.361, 0.984, 0.543], [5.477, 4.487, 4.463], [3.209, 9.611, 9.595], [2.384, 0.477, 9.087], [7.695, 7.179, 1.946], [3.841, 9.142, 2.982], [2.723, 4.948, 7.862], [7.041, 7.626, 7.427], [5.65, 11.168, 9.762], [10.817, 6.055, 10.548], [0.697, 4.269, 3.222], [10.586, 1.885, 9.846], [5.072, 1.871, 4.465], [10.786, 1.076, 7.345], [8.838, 6.85, 9.104], [11.053, 6.366, 4.44], [6.666, 2.924, 8.653], [6.904, 2.996, 6.085], [2.708, 2.475, 3.413], [9.416, 8.228, 11.271], [8.395, 5.732, 11.459], [10.825, 10.113, 1.058], [5.418, 8.457, 10.562], [7.784, 5.117, 7.376], [5.068, 2.215, 1.934], [5.497, 3.475, 10.93], [2.75, 9.071, 6.321], [3.78, 0.16, 2.923], [1.797, 2.496, 7.27], [8.476, 9.611, 1.869], [4.371, 10.406, 0.706], [4.888, 8.12, 5.198], [3.593, 7.407, 0.781], [1.688, 6.665, 2.841], [7.921, 10.012, 6.607], [10.851, 5.913, 1.822]], "Si": [[5.321, 3.516, 9.321], [1.85, 10.459, 9.312], [9.364, 9.651, 0.536], [7.926, 8.478, 2.873], [3.432, 10.379, 2.032], [7.185, 5.988, 0.987], [9.362, 6.739, 10.619], [5.067, 8.298, 3.627], [2.761, 3.727, 6.791], [4.113, 1.697, 3.16], [6.825, 9.227, 7.543], [4.618, 7.141, 11.111], [0.33, 5.872, 3.129], [4.176, 8.478, 6.589], [0.649, 10.892, 0.628], [2.914, 1.77, 9.892], [0.152, 2.231, 11.027], [1.525, 3.299, 4.182], [7.601, 3.522, 7.459], [8.304, 6.626, 7.6], [3.897, 5.915, 8.455], [9.78, 1.667, 8.474], [5.451, 3.159, 5.37]]}}, "structure_relaxed_by_dft": {"cubic_cell_side_angstrom": 11.515, "positions_angstrom": {"Al": [[1.105, 9.692, 6.494], [2.72, 6.158, 1.481]], "Ge": [[5.278, 2.199, 0.418], [8.487, 10.81, 7.811], [0.046, 5.224, 0.242], [1.225, 1.394, 5.948], [10.233, 7.669, 5.203], [5.246, 5.123, 2.89], [4.605, 9.925, 10.514], [7.233, 0.077, 10.649]], "O": [[6.803, 1.301, 0.275], [1.744, 5.353, 0.256], [11.246, 8.954, 5.734], [3.761, 6.577, 9.856], [6.506, 9.066, 3.278], [1.812, 10.532, 1.709], [11.058, 3.536, 0.104], [0.945, 10.154, 8.161], [1.575, 2.451, 10.277], [8.116, 0.672, 9.114], [4.109, 6.945, 7.211], [9.684, 6.862, 6.657], [4.035, 2.738, 9.096], [3.792, 1.466, 11.334], [0.512, 2.398, 4.758], [2.242, 4.307, 5.36], [5.176, 6.832, 3.233], [1.208, 10.695, 10.67], [5.234, 9.265, 7.581], [5.93, 6.243, 0.053], [8.578, 10.709, 11.232], [3.736, 4.858, 2.124], [1.232, 11.289, 5.667], [5.28, 5.025, 8.628], [6.719, 4.753, 1.976], [7.813, 9.475, 8.737], [8.806, 8.124, 4.28], [4.4, 3.352, 6.534], [9.118, 2.737, 7.793], [0.287, 1.037, 0.644], [5.549, 4.365, 4.431], [3.232, 9.546, 9.52], [2.743, 0.482, 9.033], [7.711, 7.13, 1.987], [3.844, 9.163, 2.935], [2.739, 4.888, 7.929], [7.172, 7.519, 7.067], [5.755, 11.109, 9.871], [10.797, 6.087, 10.435], [0.786, 4.395, 3.138], [10.604, 1.68, 9.839], [5.053, 1.753, 4.59], [9.961, 0.227, 7.628], [8.661, 6.756, 9.097], [11.054, 6.419, 4.323], [6.745, 2.983, 8.721], [6.956, 2.847, 6.123], [2.757, 2.493, 3.508], [9.327, 8.19, 11.224], [8.432, 5.67, 11.489], [10.883, 10.059, 0.821], [5.51, 8.461, 10.57], [7.913, 5.001, 7.284], [5.063, 2.437, 2.109], [5.563, 3.628, 10.976], [2.693, 9.037, 6.446], [3.828, 0.204, 2.846], [1.997, 2.387, 7.134], [8.73, 9.483, 2.018], [4.268, 10.43, 0.629], [4.932, 8.461, 5.224], [3.66, 7.424, 0.743], [1.649, 6.819, 2.695], [7.505, 10.271, 6.462], [10.836, 5.921, 1.703]], "Si": [[5.393, 3.602, 9.36], [1.982, 10.567, 9.281], [9.381, 9.558, 0.558], [7.948, 8.413, 2.933], [3.41, 10.401, 2.004], [7.211, 5.956, 0.998], [9.306, 6.699, 10.573], [5.077, 8.373, 3.631], [2.863, 3.781, 6.764], [4.154, 1.704, 3.239], [6.815, 9.039, 7.426], [4.687, 7.14, 11.083], [0.327, 5.983, 2.992], [4.142, 8.45, 6.616], [0.679, 10.959, 0.633], [3.015, 1.795, 9.929], [0.156, 2.191, 11.018], [1.617, 3.473, 4.107], [7.664, 3.437, 7.458], [8.385, 6.525, 7.534], [3.932, 5.913, 8.412], [9.564, 1.476, 8.674], [5.521, 3.087, 5.39]]}}, "run_times": ["melt and quench on the learned potential PET-MAD-S 1.6 (with VASP's single points, to correct its pressure), 6 runs (98 to 103 atoms): 6,297 to 9,189 s each on 4 vCPUs (AMD EPYC).", "r²SCAN+rVV10 relaxation in VASP, 6 runs (98 to 103 atoms): 669 to 36,775 s each on 16 vCPUs (AMD EPYC, Intel Xeon).", "r²SCAN response to a field in VASP, 3 runs (98 to 100 atoms): 732 to 1,142 s each on 16 vCPUs (AMD EPYC, Intel Xeon).", "r²SCAN response to a field in VASP (again, by damped steps, as the Born charges had missed their sum rule), 2 runs (98 to 100 atoms): 2,256 to 2,468 s each on 16 vCPUs (AMD EPYC).", "r²SCAN+rVV10 force constants in VASP, 3 runs (98 to 100 atoms): 1,102 to 1,390 s each on 16 vCPUs (AMD EPYC).", "r²SCAN+rVV10 elastic constants in VASP, 5 runs (98 to 103 atoms): 1,553 to 3,654 s each on 16 vCPUs (AMD EPYC, Intel Xeon).", "HSE06 levels in VASP, 3 runs (98 to 100 atoms): 218 to 270 s each on 16 vCPUs (AMD EPYC).", "r²SCAN optical spectrum in VASP, 3 runs (98 to 100 atoms): 310 to 752 s each on 16 vCPUs (AMD EPYC)."]}